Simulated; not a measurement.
{"formula": "MgZn7Se8", "space_group": "F-43m", "property": "a dopant's or impurity's charge states, levels and formation energy", "of": {"defect": "Hf on Zn's site", "site": ["Zn", "4b", 0.5, 0.5, 0.5]}, "series": ["Guests on Zn's site in MgZn7Se8 (F-43m)", "Hf on Zn's site in different crystals"], "results": {"r²SCAN": {"method": {"name": "r²SCAN supercell at one k-point, searched from several starting structures in PBEsol, corrected for its size, and set against HSE06's band edges, with the energies of the states that are stable or nearly so from a larger supercell of 128 atoms", "program": "VASP 6.6.1 for the supercells and the alignment of the band edges, and our DFT code for the host's permittivities, gap in HSE06 and competing phases, with our own scripts for the search, the relaxations and the size correction", "known_error": "As it's run here, against 33 measured levels of 4d and 5d metals on a site (21 in Si or Ge), this method was 0.18 eV off on average, or 14% of the gap (35% at worst), and mostly too high, where guessing mid-gap is 26% off. Any that it didn't find in the gap (5) count as at its edge. That passed our mark. The tests of the method as it's run here weren't blind: the calculation, and our rules for which values count, were refined after results on those cases had been seen, though nothing was fitted to them. Formation energies were checked only for 8 interstitial 3d metals in Si, and were 0.43 eV (16%) from measured ones on average, and mostly too low.", "formation_energies": "They are VASP's, all raised by 0.05 eV, which is our DFT code's difference from it on single points at a charge of +2, each with its own elements. That is because VASP's PAW files here are lighter."}, "values": {"host_band_gap_in_HSE06_eV": 2.5, "stable_charges": [2, 1, 0], "further_charges_may_be_stable": true, "transition_levels": [{"charges": "+2/+1", "rests_on": "the carrier's orbital in the distorted cell without it, which avoids self-interaction", "above_valence_band_eV": 1.69, "below_conduction_band_eV": 0.8, "kind": "electron localised at the defect"}, {"charges": "+1/0", "above_valence_band_eV": null, "below_conduction_band_eV": null}], "formation_energy_with_fermi_level_at_valence_band_top_eV": {"+2": -1.31, "+1": 0.39, "0": null}, "formation_energy_with_fermi_level_in_mid_gap_eV": 1.19, "growth_for_these_energies": {"favours_the_defect": "most", "chemical_potentials_from_elements_at_0_K_eV": {"Hf": -1.25, "Zn": 0.0}, "in_equilibrium_with": ["the phases into which the crystal would decompose, in its place", "elemental Zn", "solid ZnSe from the Materials Project", "solid HfSe₂ from the Materials Project"]}, "unpaired_electrons": {"+2": 0, "+1": 1}, "capture_of_a_carrier": {"charge_before": 1, "captures": "hole", "zero_phonon_line_eV": 1.69, "relaxation_energy_eV": 0.28, "mean_phonon_energy_meV": 25, "huang_rhys_factor": 11.1, "classical_barrier_to_nonradiative_capture_eV": 1.82, "emission_peak_if_radiative_eV": 1.42, "emission_width_at_300_K_eV": 0.29}}, "bader_charges": {"method": "Bader's partition of r²SCAN's density in our DFT code, on VASP's structures and spins, in units of e. They are usually much smaller than formal charges.", "by_the_cell's_charge": {"+2": {"guest": 2.06, "atom_that_it_replaces": 0.84, "nearest_neighbours": [{"element": "Se", "count": 4, "mean_charge": -0.95, "in_the_perfect_crystal": -0.84}]}}}, "second_code": {"method": "Our DFT code repeated the stable states in r²SCAN as single points on VASP's structures and spins, with its own PAW files and its own energies of the elements. It then searched each for a lower electronic state, with the spin free and the atoms held. The structures, the band edges, any change in a larger supercell and any hydrogen-like estimate are taken from the first calculation, so those aren't checked. For a localised carrier only the closed shell at its structure was repeated, since its energy is taken from that.", "levels_above_valence_band": {"(+2/+1)": {"VASP_eV": 1.69, "dft_eV": 1.69, "difference_as_percent_of_the_gap": -0.2}}, "formation_energy_from_the_elements_in_mid_gap": {"VASP_eV": -0.11, "dft_eV": -0.06, "difference_as_percent": 44.5}, "search_by_charge": {"+2": "It found no state more than 0.05 eV lower."}}}, "HSE06": {"method": {"name": "HSE06 supercell at one k-point, with the atoms relaxed from where r²SCAN left them after a search in PBEsol, and corrected for its size, with r²SCAN's changes of energy in a larger supercell of 128 atoms", "program": "Our DFT code, after the semilocal runs in VASP 6.6.1, with our own scripts for the search, the relaxations and the size correction", "known_error": "As it's run here, against 33 measured levels of 4d and 5d metals on a site (21 in Si or Ge), this method was 0.12 eV off on average, or 10% of the gap (32% at worst), and mostly too high, where guessing mid-gap is 26% off. Any that it didn't find in the gap (6) count as at its edge. That passed our mark. The tests of the method as it's run here weren't blind: the calculation, and our rules for which values count, were refined after results on those cases had been seen, though nothing was fitted to them."}, "values": {"host_band_gap_eV": 2.5, "stable_charges": [2, 1, 0], "further_charges_may_be_stable": true, "transition_levels": [{"charges": "+2/+1", "above_valence_band_eV": 1.71, "below_conduction_band_eV": 0.79}, {"charges": "+1/0", "above_valence_band_eV": null, "below_conduction_band_eV": null}], "capture_of_a_carrier": {"charge_before": 1, "captures": "hole", "zero_phonon_line_eV": 1.71, "relaxation_energy_eV": 0.29, "mean_phonon_energy_meV": 25, "huang_rhys_factor": 11.5, "classical_barrier_to_nonradiative_capture_eV": 1.77, "emission_peak_if_radiative_eV": 1.42, "emission_width_at_300_K_eV": 0.3}}}, "DD-RSH-CAM": {"method": {"name": "DD-RSH-CAM supercell at one k-point, with the atoms relaxed from where r²SCAN left them after a search in PBEsol, and corrected for its size, with r²SCAN's changes of energy in a larger supercell of 128 atoms", "program": "Our DFT code, after the semilocal runs in VASP 6.6.1, with our own scripts for the search, the relaxations and the size correction", "known_error": "As it's run here, against 31 measured levels of 4d and 5d metals on a site (21 in Si or Ge), this method was 0.17 eV off on average, or 13% of the gap (32% at worst), and mostly too high, where guessing mid-gap is 25% off. Any that it didn't find in the gap (6) count as at its edge. That passed our mark. It gave no value for 2 more. The tests of the method as it's run here weren't blind: the calculation, and our rules for which values count, were refined after results on those cases had been seen, though nothing was fitted to them."}, "values": {"host_band_gap_eV": 3.2, "stable_charges": [2, 1, 0], "transition_levels": [{"charges": "+2/+1", "above_valence_band_eV": 2.03, "below_conduction_band_eV": 1.17}, {"charges": "+1/0", "above_valence_band_eV": 3.08, "below_conduction_band_eV": 0.12}], "capture_of_a_carrier": {"charge_before": 1, "captures": "hole", "zero_phonon_line_eV": 2.03, "relaxation_energy_eV": 0.31, "mean_phonon_energy_meV": 26, "huang_rhys_factor": 11.8, "classical_barrier_to_nonradiative_capture_eV": 2.42, "emission_peak_if_radiative_eV": 1.72, "emission_width_at_300_K_eV": 0.31}}}}, "agreement": "The functionals r²SCAN, HSE06 and DD-RSH-CAM agree that this defect can turn positive (a donor level), and that it is stable at a charge of +2, +1 and 0. A level counts here however deep it is, and needn't dope the crystal. Further charges may be stable in r²SCAN and HSE06. The one level that can be compared is (+2/+1): r²SCAN, HSE06 and DD-RSH-CAM put it 68%, 68% and 63% of the way up their gaps, and differ by 5% of the gap. Levels that aren't settled in r²SCAN and HSE06 are left out of this comparison, and may differ more. These results aren't independent: the hybrids start from r²SCAN's structures and spins, or from each other's, and try no other charge, and r²SCAN takes HSE06's band edges.", "formation_energy_from_the_elements_in_mid_gap": {"about": "The guest comes from its element at 0 K, and any atom that it replaces returns to its own, so no compound limits their chemical potentials. The Fermi level is in the middle of HSE06's gap, and each method has its own lowest charge there. The elements have r²SCAN's structures and magnetic orders in each method, but for weak moments and moves worth under 0.05 eV, and any change that r²SCAN found in a larger supercell is added in each. Unless it's noted otherwise, the r²SCAN and rev-vdW-DF2 values are VASP's, shifted by our DFT code's difference from it on single points in r²SCAN. The HSE06 value comes from the same code and supercells as its levels, with no dispersion forces. The rev-vdW-DF2 value comes from single points in VASP on r²SCAN's structures and spins, at each charge within 0.5 eV of the lowest in r²SCAN. HSE06's and rev-vdW-DF2's formation energies haven't been checked against measurements. HSE06's value rests on elemental Hf, and a hybrid is poorly suited to a metal with partly filled d bands.", "r²SCAN": {"program": "VASP, shifted towards our DFT code", "charge": 2, "energy_eV": -0.06}, "HSE06": {"program": "our DFT code", "charge": 2, "energy_eV": 0.11, "by_charge_with_fermi_level_at_valence_band_top_eV": {"+2": -2.38, "+1": -0.67}}, "rev-vdW-DF2": {"program": "VASP, shifted towards our DFT code", "charge": 2, "energy_eV": 0.18}, "agreement": {"on_the_sign": "too near zero to tell", "spread_eV": 0.24, "spread_as_percent_of_the_mean_size": 206}}, "explaining_quantities": {"about": "These are for the first supercell, and the charges that came out stable, except those whose energy is only an estimate. Each functional relaxes from the last one's structure, and stops once it's predicted to gain under 8 meV more (16 in r²SCAN, after its first step), so distances may be a few hundredths of an Å off its own minimum, or still the last one's. One k-point can split bonds that should be equal, by as much as 6% for a soft centre in a narrow gap, and so a splitting of that size doesn't show a real distortion. A guest's move off its site may be false too. Orbitals are Kohn–Sham ones at the supercell's one k-point, which misses the band edges, and count from that functional's own valence-band top with no correction for the cell's charge, so they aren't transition levels. The nearest atoms needn't all be bonded.", "host_band_edges_on_r²SCAN's_structure_with_the_mean_potentials_aligned": {"r²SCAN": {"valence_band_top_eV": 0.0, "conduction_band_bottom_eV": 1.95}, "HSE06": {"valence_band_top_eV": -0.34, "conduction_band_bottom_eV": 2.16}}, "host_static_permittivity_in_r²SCAN_principal_values": [9.2, 9.2, 9.2], "r²SCAN": {"moments_and_shares": "within VASP's atomic spheres", "nearest_atoms_of_the_replaced_atom_Å": {"Se": [2.47, 2.47, 2.47, 2.47]}, "by_charge": {"+2": {"nearest_atoms_Å": {"Se": [2.52, 2.53, 2.53, 2.53]}, "guest_off_its_site_Å": 0.03, "largest_move_of_a_host_atom_Å": 0.15, "the_cell's_moment_μB": 0, "highest_filled_orbital": {"eV": -0.26, "percent_on_the_guest": 1}, "lowest_empty_orbital": {"eV": 2.07, "percent_on_the_guest": 72}}, "+1": {"nearest_atoms_Å": {"Se": [2.57, 2.57, 2.57, 2.57]}, "guest_off_its_site_Å": 0.01, "largest_move_of_a_host_atom_Å": 0.1, "percent_of_the_trapped_carrier_on_the_guest": 75}}}, "HSE06": {"moments_and_shares": "Hirshfeld's and Voronoi's, in our DFT code", "nearest_atoms_of_the_replaced_atom_Å": {"Se": [2.47, 2.47, 2.47, 2.47]}, "by_charge": {"+2": {"nearest_atoms_Å": {"Se": [2.52, 2.53, 2.53, 2.53]}, "guest_off_its_site_Å": 0.03, "largest_move_of_a_host_atom_Å": 0.14, "the_cell's_moment_μB": 0, "highest_filled_orbital": {"eV": -0.29, "percent_on_the_guest": 1}, "lowest_empty_orbital": {"eV": 2.65, "percent_on_the_guest": 55}}, "+1": {"nearest_atoms_Å": {"Se": [2.58, 2.58, 2.58, 2.58]}, "guest_off_its_site_Å": 0.01, "largest_move_of_a_host_atom_Å": 0.12, "the_cell's_moment_μB": 1, "moment_on_the_guest_μB": 0.71, "highest_filled_orbital": {"eV": 1.9, "percent_on_the_guest": 61}, "lowest_empty_orbital": {"eV": 3.07, "percent_on_the_guest": 55}}}}, "DD-RSH-CAM": {"moments_and_shares": "Hirshfeld's and Voronoi's, in our DFT code", "nearest_atoms_of_the_replaced_atom_Å": {"Se": [2.47, 2.47, 2.47, 2.47]}, "by_charge": {"+2": {"nearest_atoms_Å": {"Se": [2.52, 2.53, 2.53, 2.53]}, "guest_off_its_site_Å": 0.03, "largest_move_of_a_host_atom_Å": 0.13, "the_cell's_moment_μB": 0, "highest_filled_orbital": {"eV": -0.3, "percent_on_the_guest": 1}, "lowest_empty_orbital": {"eV": 3.19, "percent_on_the_guest": 55}}, "+1": {"nearest_atoms_Å": {"Se": [2.58, 2.58, 2.58, 2.58]}, "guest_off_its_site_Å": 0.01, "largest_move_of_a_host_atom_Å": 0.12, "the_cell's_moment_μB": 1, "moment_on_the_guest_μB": 0.71, "highest_filled_orbital": {"eV": 1.97, "percent_on_the_guest": 61}, "lowest_empty_orbital": {"eV": 3.62, "percent_on_the_guest": 54}}, "0": {"nearest_atoms_Å": {"Se": [2.6, 2.6, 2.6, 2.61]}, "guest_off_its_site_Å": 0.01, "largest_move_of_a_host_atom_Å": 0.16, "the_cell's_moment_μB": 2, "moment_on_the_guest_μB": 1.31, "highest_filled_orbital": {"eV": 2.7, "percent_on_the_guest": 60}, "lowest_empty_orbital": {"eV": 4.04, "percent_on_the_guest": 3}}}}}, "structure": {"host": {"relaxed_in": "r²SCAN", "relaxed_by": "our DFT code", "cell": {"a": 11.404}, "sites": [["Mg", "4a", 0, 0, 0], ["Zn", "4b", 0.5, 0.5, 0.5], ["Zn", "24g", 0.0001, 0.25, 0.25], ["Se", "16e", 0.128, 0.128, 0.128], ["Se", "16e", 0.6251, 0.6251, 0.6251]], "starting_structure": "an ordered model of a disordered alloy, made by putting other elements into a structure from the Materials Project or the Crystallography Open Database and relaxing it with the learned potential PET-OMat"}, "defect_in_r²SCAN": {"supercell_vectors_Å": [[0.0, 11.404, 0.0], [-11.404, 0.0, 0.0], [0.0, 0.0, 11.404]], "the_16_nearest_atoms_from_the_guest_by_charge_Å": {"+2": [["Se", -1.45, -1.45, 1.46], ["Se", 1.45, -1.49, -1.45], ["Se", -1.5, 1.44, -1.44], ["Se", 1.45, 1.45, 1.49], ["Zn", 0.02, 2.91, -2.91], ["Zn", 2.91, 0.04, -2.92], ["Zn", 2.92, 2.93, -0.04], ["Zn", 2.92, -2.95, 0.08], ["Zn", 2.92, -0.08, 2.95], ["Zn", -2.93, -2.93, -0.05], ["Zn", -0.08, -2.95, -2.92], ["Zn", -2.94, 0.05, 2.94], ["Zn", -0.08, 2.92, 2.95], ["Zn", 0.05, -2.94, 2.94], ["Zn", -2.96, -0.09, -2.93], ["Zn", -2.96, 2.93, 0.09]], "+1": [["Se", 1.46, 1.46, 1.52], ["Se", 1.47, -1.48, -1.49], ["Se", -1.48, 1.47, -1.49], ["Se", -1.47, -1.47, 1.5], ["Zn", 2.88, 2.88, -0.02], ["Zn", 0.02, 2.89, -2.9], ["Zn", 2.89, 0.02, -2.9], ["Zn", -2.9, 2.89, 0.05], ["Zn", 2.89, -2.9, 0.05], ["Zn", -2.91, -0.04, -2.9], ["Zn", -0.04, -2.91, -2.9], ["Zn", -2.9, -2.9, -0.02], ["Zn", 2.89, -0.04, 2.91], ["Zn", -0.04, 2.89, 2.91], ["Zn", -2.91, 0.02, 2.92], ["Zn", 0.02, -2.91, 2.92]]}}}, "notes": {"on all the methods": ["Charges from +2 to −2 were calculated, in a supercell of 64 atoms whose images lie 11.4 Å apart. There, at one mean-value k-point, away from Γ, VASP relaxed 85 defect structures with PBEsol, and then, with r²SCAN, the best at each charge that the defect held. A relaxation stops, often at its first step in the second functional, once it is predicted to gain under 4 meV more in the first or 8 meV in the second (16 after its first step), and that gain is counted. One that runs out of steps may have up to 50 meV left. The size correction (after Kumagai and Oba) uses a static permittivity of 9.2. Of the structures in PBEsol, 32 began from random distortions on the reported site, at charges of +2, +1, 0 and −1, and 18 of these came to no usable end. Where PBEsol left other forms near the best there, the lowest few were relaxed in r²SCAN too. Last, five in PBEsol began from the best structure of a nearby charge. That stage found no clearly lower state that is counted. Each of two sites of Zn had its own search through the charges. The numbers here are for the site Zn1, on which the defect costs least in PBEsol at a charge of +2.", "The levels on the other site are only for information, and are from r²SCAN's energies in the first supercell, counted from HSE06's valence-band top. On Zn2 it costs 0.04 eV more in mid-gap, and has (+2/+1) at 1.75 eV; (+1/0) not settled. So a lower state on another site may have been missed.", "Only the nearest neighbours are listed, so longer bonds may be left out.", "An element's sites are numbered in the order in which the structure lists them.", "Every value leaves out spin–orbit coupling, which in r²SCAN narrows the host's gap by 0.12 eV (6%). It is strong in the 5d shell of Hf, so any level or spin that involves that shell is less sure.", "The host was relaxed with its symmetry kept. On a coarser k-mesh that both codes took, VASP's gap with the supercell's PAW files differs from our DFT code's in HSE06 by −0.019 eV (−0.7%), and in DD-RSH-CAM by −0.023 eV (−0.7%).", "DD-RSH-CAM's share of exact exchange comes from the electronic permittivity in r²SCAN, and wasn't made self-consistent. Fitted to the screening in the random-phase approximation on r²SCAN's bands, its inverse range is 1.22 Å⁻¹.", "The search can still miss a lower structure. In 91 settled defects of a random sample, twelve further random starting structures at each charge that they held lowered the least energy at some Fermi level by over 0.1 eV in 11, in r²SCAN's first supercell. The median of those falls was 0.4 eV (17% of the gap), and the largest 1.9 eV. Counting unstable charges too, 27 of 424 states fell by over 0.1 eV. This record's values include no such further random structures.", "To scale any error here, 0.1 eV is 4% of this crystal's gap in HSE06. The tests and other runs of ours that the methods' notes cite mostly used earlier builds of the programs."], "on r²SCAN": ["At a charge of −2, HSE06's search found another spin lower, by up to 0.41 eV. That may not have been run or counted in r²SCAN, so its energy there may be too high, and a level wrong or missing.", "Aligned by the mean electrostatic potential, HSE06's valence-band top lies 0.34 eV below r²SCAN's, and its conduction-band bottom 0.20 eV above r²SCAN's, whose gap is 1.95 eV with the supercell's settings. Unless it is said below, a deep level stays put while those edges move, so its depth changes by that edge's shift.", "With r²SCAN, VASP also relaxed the states that are stable or nearly so in a larger supercell, of 128 atoms whose images lie 16.1 Å apart, and corrected them likewise. That changed their energies by +0.08 eV at +2, +0.02 eV at +1, −0.02 eV at +1 with the electron trapped and +0.08 eV at 0. The results include those changes, while the structures and the relaxation that follows a capture are the first cell's. Any other charge takes the change of the nearest one that was repeated without a trapped carrier. Counting from the valence-band top, the first cell alone gave (+2/+1) at 1.79 eV; (+1/0) not settled.", "At the level (+2/+1) the electron is localised on a single Hf (one with 4 Se neighbours). Its energy is taken from the orbital that it fills, in the distorted cell with that orbital empty, since r²SCAN would spread it out, and moves with the conduction-band bottom from r²SCAN to HSE06. The level (+1/0) isn't given: a further electron may well be held like the one before it, but this method can't show how deeply. It isn't known whether the defect can turn negative.", "At a charge of +2, it has 4 Se at 2.53 Å, where Zn had 4 Se at 2.47 Å. At a charge of +1 the defect has the localised electron. 75% of its orbital is on one Hf. The Hf's 4 bonds to Se, of 2.53 Å, lengthen by 0.04 Å.", "At a charge of 0 it or the atoms near it can rearrange, but the best such structure that was found misses being stable by 0.22 eV where it comes nearest: it has 4 Se at 2.55 to 2.79 Å and 1 Zn at 2.65 Å, where Zn had 4 Se at 2.47 Å, and lies 0.4 Å off the site, and one Zn atom has moved 1.5 Å towards the defect's site.", "These energies put the crystal 8 meV per atom above its competing phases of other formulas, which is within the functional's error, so it is taken as level with them, which narrows the chemical potentials' range or fixes them.", "At a charge of +1 the defect can capture a hole from the valence-band top, which frees 1.69 eV. The atoms then move, by 1.9 amu^½ Å in mass-weighted distance, and give 0.28 eV to phonons, so the emission peaks at 1.42 eV. Of that relaxation, 0.13 eV is the correction for the cell's size, mostly for the ions' polarisation beyond it. The motion and its forces are only those within the cell. By the forces that set off that motion, the phonons' mean energy is 25 meV, and so the Huang–Rhys factor is 11. That makes the band 0.20 eV wide at half its height in the cold, and 0.29 eV at 300 K. The two states' parabolas cross 1.8 eV up, which is the classical barrier to capture without light. Any error in HSE06's gap passes into these energies. Stiff modes rule the phonons' mean energy, so the Huang–Rhys factor is a lower bound. This isn't the light of a transition within Hf's own d or f shells, which wasn't calculated. In our tests of an earlier version of this method in GaN, emission peaks were 0.15 to 0.9 eV too low, or 4 to 26% of its gap.", "Where Hf has a partly filled d or f shell, its levels are less sure, since r²SCAN misplaces such a shell.", "These further numbers aren't settled. By r²SCAN's own states, at +2, +1, 0, −1 and −2, without the trapped one, (+1/0) lies 0.08 eV inside the conduction band.", "These numbers aren't settled, and are only for information. With the Fermi level at the valence-band top, the formation energy came out at 2.86 eV or less at a charge of 0. A bound isn't a run's energy, but that of the next charge with a weakly bound carrier added.", "With the Fermi level at the valence-band top, the formation energy is 5.89 eV at a charge of −1 and 10.06 eV at −2. By these runs those charges are never stable, and in a larger cell the defect may not keep them.", "With the Fermi level less than 0.65 eV above the valence-band top its energy is below zero, so it would form until it had pushed the Fermi level back.", "HSE06 often makes so wide a gap too narrow, by a few tenths of an eV or, in the widest, by over 2 eV, so levels may lie further from one edge or both than is given, and one just inside the true gap may be missed. The edges' error also passes into the formation energies of charged states, and of those with a shallow or localised carrier.", "The chemical potentials rest on energies at 0 K in r²SCAN, by our DFT code, of the elements, the host and any competing phases, each relaxed within its symmetry and searched for lower magnetic states in small cells. Those phases were picked from lists of known and predicted crystals by earlier calculations and learned potentials' estimates, so one may have been missed. Unmeasured cells that seem to be only the host with a little of the guest weren't counted."], "on HSE06": ["Our DFT code then relaxed the perfect cell and seven of the defect's structures in HSE06, on the same lattice. The perfect cell's atoms hardly moved. The valence-band top and the gap of 2.50 eV are HSE06's by our DFT code for the crystal's own cell, whose atoms were relaxed likewise, but on a k-mesh and with its symmetry kept. That hardly changed the gap.", "At each structure's end our DFT code searched for a lower electronic state, with the net spin free. The atoms were held in that search, so it can miss a state that is lower only once they have moved. At a charge of −2 the state that counts is that search's, with two unpaired electrons, and lies 0.41 eV below the state with no net spin from which the search began, which is part of its gain on relaxing.", "With r²SCAN, VASP also relaxed the states that are stable or nearly so in a larger supercell, of 128 atoms whose images lie 16.1 Å apart, and corrected them likewise. That changed their energies by +0.08 eV at +2, −0.02 eV at +1 and +0.08 eV at 0. HSE06 wasn't run in that cell, and its energies at those charges are given the same changes. Any other charge takes the change of the nearest one that was repeated without a trapped carrier. Where its own electron is spread and not trapped, that state takes the change of the one without it.", "As the Fermi level rises through the gap, the defect's charge goes from +2 to +1, then 0. (+2/+1) lies 1.71 eV above the valence-band top and 0.79 eV below the conduction-band bottom. (+1/0) isn't settled: at a charge of 0, a further electron may well be held like the one before it, but this method can't show by how much. It isn't known whether the defect can turn negative.", "Counting from the valence-band top, the study from r²SCAN's energies, in the same gap, has (+2/+1) at 1.69 eV; (+1/0) not settled. That study's energy at a charge of +1 isn't plain r²SCAN's, whose self-interaction tends to spread a carrier. The trapped electron's energy is taken from its orbital, as calculated in the same structure without that carrier.", "At a charge of +2, it has 4 Se at 2.53 Å, where Zn had 4 Se at 2.47 Å. At a charge of +1, with one unpaired electron and 71% of the atoms' spin on one Hf, it has 4 Se at 2.58 Å, where Zn had 4 Se at 2.47 Å.", "The defect's own relaxation in HSE06 gained 0.01 eV at +2, 0.01 eV at +1, 0.01 eV at 0, 0.02 eV at −1 and 0.45 eV at −2. With self-interaction taken out, the study in r²SCAN traps an electron 0.80 eV from the conduction-band bottom, at a charge of +1. Methods can differ by half an eV or more on such a carrier, even on one structure.", "At a charge of +1 the defect can capture a hole from the valence-band top, which frees 1.71 eV. The atoms then move, by 1.9 amu^½ Å in mass-weighted distance, and give 0.29 eV to phonons, so the emission peaks at 1.42 eV. Of that relaxation, 0.10 eV is the correction for the cell's size, mostly for the ions' polarisation beyond it. The motion and its forces are only those within the cell. By the forces that set off that motion, the phonons' mean energy is 25 meV, and so the Huang–Rhys factor is 12. That makes the band 0.20 eV wide at half its height in the cold, and 0.30 eV at 300 K. The two states' parabolas cross 1.8 eV up, which is the classical barrier to capture without light. Any error in HSE06's gap passes into these energies. Stiff modes rule the phonons' mean energy, so the Huang–Rhys factor is a lower bound. This isn't the light of a transition within Hf's own d or f shells, which wasn't calculated. This hybrid's light, as it's calculated here, wasn't checked against measurement.", "Where Hf has a partly filled d or f shell, its levels are less sure, since its starting structures and spins come from semilocal functionals, and a hybrid too can misplace such a shell.", "These further numbers aren't settled. By HSE06's own states, at +2, +1, 0, −1 and −2, (+1/0) lies 0.24 eV inside the conduction band.", "HSE06 often makes so wide a gap too narrow, by a few tenths of an eV or, in the widest, by over 2 eV, so levels may lie further from one edge or both than is given, and one just inside the true gap may be missed."], "on DD-RSH-CAM": ["Our DFT code then relaxed the perfect cell and seven of the defect's structures in DD-RSH-CAM, on the same lattice. The perfect cell's atoms moved by up to 0.01 Å, which gained 0.02 eV, and the defect's structures were given the same moves beforehand. The valence-band top and the gap of 3.20 eV are DD-RSH-CAM's by our DFT code for the crystal's own cell, whose atoms were relaxed likewise, but on a k-mesh and with its symmetry kept. That hardly changed the gap. DD-RSH-CAM's share of exact exchange falls from 100% at short range to 16% at long range, which is the inverse of the crystal's electronic permittivity, and is half way between at 0.4 Å.", "At each structure's end our DFT code searched for a lower electronic state, with the net spin free. The atoms were held in that search, so it can miss a state that is lower only once they have moved. At a charge of −2 the state that counts is that search's, with two unpaired electrons, and lies 0.44 eV below the state with no net spin from which the search began, which is part of its gain on relaxing.", "With r²SCAN, VASP also relaxed the states that are stable or nearly so in a larger supercell, of 128 atoms whose images lie 16.1 Å apart, and corrected them likewise. That changed their energies by +0.08 eV at +2, −0.02 eV at +1 and +0.08 eV at 0. DD-RSH-CAM wasn't run in that cell, and its energies at those charges are given the same changes. Any other charge takes the change of the nearest one that was repeated without a trapped carrier. Where its own electron is spread and not trapped, that state takes the change of the one without it.", "As the Fermi level rises through the gap, the defect's charge goes from +2 to +1, then 0. (+2/+1) lies 2.03 eV above the valence-band top and 1.17 eV below the conduction-band bottom. (+1/0) lies 3.08 eV above the valence-band top and 0.12 eV below the conduction-band bottom. No negative state was found to be stable in the gap (though the crossing (0/−1) lies only 0.24 eV inside the conduction band).", "Counting from the valence-band top, the study from r²SCAN's energies, in HSE06's gap of 2.5 eV, has (+2/+1) at 1.69 eV; (+1/0) not settled. That puts (+2/+1) 0.80 eV below HSE06's conduction-band bottom. That study's energy at a charge of +1 isn't plain r²SCAN's, whose self-interaction tends to spread a carrier. The trapped electron's energy is taken from its orbital, as calculated in the same structure without that carrier.", "At a charge of +2, it has 4 Se at 2.53 Å, where Zn had 4 Se at 2.47 Å. At a charge of +1, with one unpaired electron and 72% of the atoms' spin on one Hf, it has 4 Se at 2.58 Å, where Zn had 4 Se at 2.47 Å. At a charge of 0, with two unpaired electrons and 66% of the atoms' spin on one Hf, it has 4 Se at 2.61 Å, where Zn had 4 Se at 2.47 Å.", "The defect's own relaxation in DD-RSH-CAM gained 0.01 eV at +2, 0.01 eV at +1, 0.01 eV at 0, 0.04 eV at −1 and 0.55 eV at −2. With self-interaction taken out, the study in r²SCAN traps an electron 0.80 eV from the conduction-band bottom, at a charge of +1. Methods can differ by half an eV or more on such a carrier, even on one structure.", "At a charge of +1 the defect can capture a hole from the valence-band top, which frees 2.03 eV. The atoms then move, by 1.9 amu^½ Å in mass-weighted distance, and give 0.31 eV to phonons, so the emission peaks at 1.72 eV. Of that relaxation, 0.11 eV is the correction for the cell's size, mostly for the ions' polarisation beyond it. The motion and its forces are only those within the cell. By the forces that set off that motion, the phonons' mean energy is 26 meV, and so the Huang–Rhys factor is 12. That makes the band 0.21 eV wide at half its height in the cold, and 0.31 eV at 300 K. The two states' parabolas cross 2.4 eV up, which is the classical barrier to capture without light. Any error in DD-RSH-CAM's gap passes into these energies. Stiff modes rule the phonons' mean energy, so the Huang–Rhys factor is a lower bound. This isn't the light of a transition within Hf's own d or f shells, which wasn't calculated. This hybrid's light, as it's calculated here, wasn't checked against measurement.", "Where Hf has a partly filled d or f shell, its levels are less sure, since its starting structures and spins come from semilocal functionals, and a hybrid too can misplace such a shell."]}, "run_times": ["HSE06 single point, with a search for lower states, in our DFT code, 2 runs (64 atoms): 152 to 235 s each on 8 vCPUs (AMD EPYC, Intel Xeon).", "HSE06 relaxation, with a search for lower states, in our DFT code, 8 runs (64 atoms): 91 to 1,746 s each on 8 vCPUs (AMD EPYC, Intel Xeon).", "HSE06 band edges of the host in our DFT code (16 atoms): 20 s on 16 vCPUs (AMD EPYC).", "HSE06 relaxation of the host's own cell in our DFT code (16 atoms): 105 s on 8 vCPUs (Intel Xeon).", "HSE06 band edges of the host in our DFT code (16 atoms): 64 s on 8 vCPUs (AMD EPYC).", "DD-RSH-CAM single point, with a search for lower states, in our DFT code, 2 runs (64 atoms): 145 to 280 s each on 8 vCPUs (AMD EPYC).", "DD-RSH-CAM relaxation, with a search for lower states, in our DFT code, 8 runs (64 atoms): 210 to 6,149 s each on 8 vCPUs (AMD EPYC, Intel Xeon).", "DD-RSH-CAM band edges of the host in our DFT code (16 atoms): 48 s on 16 vCPUs (AMD EPYC).", "DD-RSH-CAM relaxation of the host's own cell in our DFT code (16 atoms): 224 s on 8 vCPUs (Intel Xeon).", "DD-RSH-CAM band edges of the host in our DFT code (16 atoms): 260 s on 8 vCPUs (Intel Xeon).", "HSE06 single point of a reference in our DFT code, 2 runs (2 atoms): 15 to 21 s each on 8 vCPUs (AMD EPYC).", "r²SCAN single point, with a search for lower states, in our DFT code, 3 runs (64 atoms): 55 to 102 s each on 8 vCPUs (AMD EPYC, Intel Xeon).", "r²SCAN single point of a reference in our DFT code, 2 runs (2 atoms): 4 to 7 s each on 8 vCPUs (AMD EPYC)."]}